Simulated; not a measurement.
{"formula": "YbAg", "space_group": "Pm-3m", "property": "Raman spectrum", "method": {"name": "harmonic modes at Γ, from force constants by perturbation theory in r²SCAN", "program": "The DFT code, with our own scripts for the modes and their symmetries", "known_error": "In our tests on 8 metals, half of 23 measured Raman lines were met within 2.1%, but three were 13 to 15% off."}, "notes": ["The k-points can move a metal's low modes far: in our tests a denser mesh raised one by half in one metal, and made a large imaginary one real in another.", "The values leave out spin–orbit coupling.", "The remaining notes are on the crystal's structure and ground state.", "r²SCAN binds trivalent Yb too weakly, by about 0.6 eV for each Yb atom beyond its usual error, and divalent YbCl₂ by 0.4, in our tests against measurement. It also puts Yb's filled 4f levels too high, which narrows the gap of a compound of divalent Yb or closes it."], "caution": "The crystal's structure or ground state is in some doubt; see the notes after the results.", "values": {"lines_allowed_by_symmetry": 0, "strongest_line_cm-1": null, "strongest_line_percent_of_area": null, "strongest_line_efficiency_1e-9_per_cm_per_sr": 0, "total_efficiency_1e-9_per_cm_per_sr": 0, "lines": [], "optical_modes_by_where_symmetry_allows_them": {"infrared": "T1u"}}, "structure": {"cell": {"a": 3.617}, "sites": [["Yb", "1a", 0, 0, 0], ["Ag", "1b", 0.5, 0.5, 0.5]], "relaxed_in": "r²SCAN", "starting_structure": "a measured one from the Crystallography Open Database"}, "ground_state": {"method": "r²SCAN", "program": "dft", "energy_above_hull_meV_per_atom": 0, "magnetic_order": "none"}, "notes_on_the_results": {"notes": ["There is no first-order Raman line. Weaker scattering by pairs of phonons isn't calculated.", "A separate calculation of its harmonic spectrum, by frozen waves, found no imaginary mode at its own wavevectors.", "The remaining notes are on the crystal's structure and ground state.", "Spin–orbit coupling takes the ground state's density of states at the Fermi level from 1.02 to 1.82 per eV per atom. So large a change may come from a sharp peak, and is then unreliable."]}, "run_times": {"this_property": ["r²SCAN DFPT Γ-point phonons with their ground state (2 atoms, 4,394 k-points): 56 s on 16 vCPUs (Intel Xeon)."]}}